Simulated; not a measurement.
{"formula": "ScV2Al20", "space_group": "Fd-3m", "property": "Bader charges", "method": {"name": "r²SCAN, with Bader's analysis of the density", "program": "our DFT code", "known_error": "In our tests on over 100 crystals, our DFT code's and VASP's mean charges of an element differed by 0.01 e in the median, and by about 0.3 e at most, in perchlorates, where our DFT code's match a calculation with all the electrons."}, "notes": ["A Bader charge is not an oxidation state: in a salt it's usually smaller, and in an alloy it also counts how the atoms share the space.", "Our own script averages the atoms' charges, and gives any maximum of the density on a bond between two like atoms of a non-metal or metalloid to those atoms.", "Electrons between the atoms, as in an electride, count as an atom's unless the density has a maximum there."], "structure": {"origin_choice": 2, "cell": {"a": 14.323}, "sites": [["Sc", "8a", 0.125, 0.125, 0.125], ["V", "16d", 0.5, 0.5, 0.5], ["Al", "16c", 0, 0, 0], ["Al", "48f", 0.4862, 0.125, 0.125], ["Al", "96g", 0.0594, 0.0594, 0.3244]], "relaxed_in": "r²SCAN", "starting_structure": "a measured one from the Crystallography Open Database"}, "values": {"mean_charges_e": {"Sc": 1.46, "V": -0.5, "Al": -0.02}, "mean_basin_volumes_Å3": {"Sc": 12.3, "V": 15.3, "Al": 16.2}}, "ground_state": {"method": "r²SCAN", "program": "our DFT code", "energy_above_hull_meV_per_atom": 17, "magnetic_order": "none"}, "run_times": {"this_property": ["Our DFT code, r²SCAN single point with Bader charges (46 atoms, 5×5×5 k-mesh): 89 s on 16 vCPUs (AMD EPYC)."]}}